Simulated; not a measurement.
{"formula": "ZnF2", "space_group": "P4_2/mnm", "property": "the optical frequencies, with the atoms that move in each", "method": {"name": "lattice dynamics at Γ, starting from the crystal as relaxed in HSEsol", "program": "our DFT code", "run_in": "HSEsol", "as_run": ["Our DFT code calculated the vibrations at Γ by perturbation theory in HSEsol, for the relaxed crystal."], "in_general": "The harmonic frequencies at the zone centre of the primitive cell are calculated in the ground state's own method and magnetic order, for a metal or an insulator. They leave out the longitudinal shift, anharmonicity and the rest of the zone, so they can't show that a crystal is stable. Against 15 or more crystals' measurements, r²SCAN's and HSE06's highest frequency was typically 2 or 3% off, more if soft. Our DFT code gives the force constants, or VASP the forces on displaced atoms, from which our own scripts take them. The scripts impose the crystal's symmetry and the acoustic sum rule, and find the modes."}, "notes": ["Our DFT code calculated the vibrations at Γ by perturbation theory in HSEsol, for the relaxed crystal."], "structure": {"cell": {"a": 4.677, "c": 3.107}, "sites": [["Zn", "2a", 0, 0, 0], ["F", "4f", 0.3036, 0.3036, 0]], "relaxed_in": "HSEsol", "starting_structure": "a measured one from the Crystallography Open Database"}, "values": {"lowest_optical_vibration_at_Γ_in_cm⁻¹": 70, "highest_vibration_at_Γ_without_the_longitudinal_shift_in_cm⁻¹": 531}, "notes_on_the_results": {"notes": ["Optical vibrations at Γ in cm⁻¹, each with the element that has the largest share of its kinetic energy: 70 (100% F), 122 (84% Zn), 172 (×2, 73% F), 249 (×2, 98% Zn), 253 (×2, 100% F), 257 (100% F), 303 (63% F), 350 (100% F), 366 (84% F), 391 (×2, 88% F), 531 (100% F). In a polar crystal these are the transverse frequencies.", "Each element's frequency in cm⁻¹, if one of its atoms moved in every primitive cell, all in step, with the other atoms held, as a root mean square over sites and directions: Zn 201 and F 302. That leaves out the forces between an atom and its own copies, the nearest 3.1 Å away, so an atom that moved alone could be far faster. The root mean square of all the frequencies at Γ, with the three acoustic ones as zero, is 272 cm⁻¹."]}, "run_times": {"this_calculation": ["Our DFT code, HSEsol DFPT Γ-point phonons with their ground state (6 atoms, 128 k-points): 65 s on 16 vCPUs (Intel Xeon)."]}}